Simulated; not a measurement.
{"formula": "TaVO5", "space_group": "Pnma", "property": "surface energy and band edges", "of": {"face": "(1 0 1)", "termination": "O, with 2 O at 0.39 Å and V at 1.35 Å beneath it as cut"}, "method": {"name": "r²SCAN on a slab, with HSE06 for the band edges that are marked so", "program": "dft", "known_error": "In our tests on ten faces, ionisation energies were on average 0.4 eV off in HSE06 and 0.8 in r²SCAN, and up to 1.1 and 1.7 too low (MgO), and seven faces' affinities 0.3 and 0.4 eV off on average, and up to 0.9 and 1.2; the surface energy is untested."}, "notes": ["The band edges are the crystal's own, and leave out the face's states in the gap.", "The cut isn't flat, but goes round some atoms.", "The cut breaks 7.8 Ta–O (1.98 to 2.05 Å) bonds per nm², for the two new faces together.", "The slab is bare and stoichiometric. A learned potential (PET-OMat) chose its cut and starting positions, from which r²SCAN relaxed it, with its middle held. A reconstruction may have been missed.", "The values leave out spin–orbit coupling.", "The remaining notes are on the crystal's structure and ground state.", "In our tests on thirteen oxides of pentavalent V, the gap in r²SCAN was from 13% narrower than the measured one to 30% wider, and more often wider."], "caution": "Some of these results are doubtful; see the notes after them.", "values": {"surface_energy_J_per_m2": 0.99, "ionisation_energy_eV": 9.53, "electron_affinity_eV": 6.97, "ionisation_energy_hse06_eV": 10.33, "electron_affinity_hse06_eV": 6.77, "gap_at_face_eV": 0.45, "filled_surface_states_above_valence_top_eV": 2.11, "tensile_surface_stress_averaged_over_directions_N_per_m": 0.7, "outer_atoms_move_out_from_slab_middle_A": {"O": 0.1}}, "structure": {"cell": {"a": 11.896, "b": 5.549, "c": 6.975}, "sites": [["Ta", "4c", 0.0586, 0.25, 0.1573], ["V", "4c", 0.3456, 0.25, 0.9701], ["O", "4a", 0, 0, 0], ["O", "4c", 0.2046, 0.25, 0.0276], ["O", "4c", 0.4233, 0.25, 0.1767], ["O", "8d", 0.1238, -0.0006, 0.3417]], "relaxed_in": "r²SCAN", "starting_structure": "a measured one from the Crystallography Open Database", "slab": {"atoms": 84, "thickness_A": 18.1, "surface_cell": {"a": 5.55, "b": 13.79, "gamma": 90.0}}}, "ground_state": {"method": "r²SCAN", "program": "dft", "energy_above_hull_meV_per_atom": 0, "magnetic_order": "none"}, "notes_on_the_results": {"notes": ["The surface stress isn't converged with thickness: a thinner slab gives 1.1 N/m.", "Another cut of this face gives 1.03 J/m²."]}, "run_times": {"this_property": ["The learned potential PET-OMat, first guess at the structure, which DFT may not use (28 atoms): 8 s on 4 vCPUs (AMD EPYC).", "The learned potential PET-OMat, screening and relaxations of candidate slabs, 3 runs (at most 128 atoms): from 3.9 min (1 face) to 18 min (13 faces) on 16 vCPUs, summing to 29 min.", "r²SCAN relaxation in a fixed cell, 8 runs (cell with vacuum): from 2.4 min (28 atoms, 9 k-points, 6 steps) to 33 min (140 atoms, 4 k-points, 10 steps) on 16 vCPUs (AMD EPYC), summing to 92 min.", "r²SCAN single point, 6 runs: from 21 s (28 atoms, 36 k-points) to 3.4 min (56 atoms, 3 k-points, cell with vacuum) on 4 vCPUs, summing to 6.4 min.", "r²SCAN single point, 10 runs: from 9 s (28 atoms, 108 k-points) to 5.0 min (140 atoms, 6 k-points, cell with vacuum) on 16 vCPUs (AMD EPYC), summing to 15 min.", "r²SCAN single point with band energies, 4 runs (cell with vacuum): from 2.1 min (56 atoms, 12 k-points, bands at 22 k-points) to 18 min (140 atoms, 6 k-points, bands at 14 k-points) on 16 vCPUs (AMD EPYC), summing to 30 min.", "r²SCAN single point with band energies, 2 runs (28 atoms, bands at 1 k-point): 31 s (18 k-points) and 35 s (24 k-points) on 4 vCPUs (Intel Xeon).", "HSE06 single point with band energies (28 atoms, 24 k-points, bands at 1 k-point): 83 s on 16 vCPUs (AMD EPYC).", "HSE06 single point, 3 runs (cell with vacuum): from 3.1 min (28 atoms, 6 k-points) to 88 min (56 atoms, 6 k-points) on 16 vCPUs (AMD EPYC), summing to 1.8 h.", "HSE06 single point (84 atoms, 4 k-points, cell with vacuum): 2.3 h on 32 vCPUs (AMD EPYC).", "Together these used 147 vCPU-hours.", "These runs were for 4 cuts of its faces together."]}}